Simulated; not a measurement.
{"formula": "As2Te3", "space_group": "C2/m", "property": "relaxed structure and ground state", "method": {"name": "vdW-DF-cx", "program": "VASP 6.6.1", "in_general": "The crystal is relaxed with density functional theory in VASP, a plane-wave PAW code, using vdW-DF-cx, a nonlocal van der Waals functional, with spin. DFT starts from a learned potential's guess (PET-MAD or PET-OMat) where that lies near the starting structure, and from the starting structure too where the guess goes far. A few collinear magnetic orders are tried wherever a moment survives, and the relaxation keeps the starting symmetry unless such an order lowers it. All this is at 0 K, for perfectly ordered crystals, without zero-point energy, spin–orbit coupling or a Hubbard U. VASP gives the energies, forces and stresses, and our own optimiser moves the atoms and the cell, with the stress corrected for the finite cutoff.", "caveats": ["Spin–orbit coupling, which is left out, may narrow or close this gap. In our tests on 257 tellurides, pooled over methods from PBE and r²SCAN to hybrids and G₀W₀, it took 0.2 eV off the gap in the median, and up to 0.6."]}, "values": {"volume_Å3_per_atom": 27.7, "density_g_per_cm3": 6.39, "formation_energy_eV_per_atom": -0.014, "band_gap_eV": 0.2, "least_direct_gap_eV": 0.4, "magnetic_order": "none"}, "structure": {"cell": {"a": 14.161, "b": 4.042, "c": 9.734, "beta": 96.15}, "sites": [["As", "4i", 0.1141, 0, 0.4481], ["As", "4i", 0.3003, 0, 0.8593], ["Te", "4i", 0.122, 0, 0.9595], ["Te", "4i", 0.2811, 0, 0.3408], ["Te", "4i", 0.4726, 0, 0.7154]], "relaxed_in": "vdW-DF-cx", "starting_structure": "a measured one from the Crystallography Open Database", "before_relaxation": {"space_group": "C2/m", "cell": {"a": 14.337, "b": 4.015, "c": 9.887, "beta": 95.06}, "sites": [["As", "4i", 0.1129, 0, 0.4404], ["As", "4i", 0.299, 0, 0.8592], ["Te", "4i", 0.1253, 0, 0.9637], ["Te", "4i", 0.278, 0, 0.3406], ["Te", "4i", 0.4711, 0, 0.7116]]}}, "measured": ["Measured at 300 K: a = 14.337 Å, b = 4.015 Å, c = 9.887 Å and β = 95.06° (Morin et al., Inorganic Chemistry 54, 9936, 2015; COD 9017478). The relaxed volume is 2.3% smaller. In the measured cell, the relaxed fractional coordinates put every atom within 0.08 Å of its measured place."], "notes_on_the_results": {"notes": ["Relaxed As₂Te₃: space group C2/m, 10 atoms in the primitive cell, 27.70 Å³ per atom, 6.39 g/cm³", "Neighbours: As1 has 5 Te (1 at 2.69, 2 at 2.78 and 2 at 3.14 Å). As2 has 6 Te at 2.80 to 2.95 Å. Te1 has 3 As (1 at 2.80 and 2 at 2.83 Å). Te2 has 5 As (1 at 2.69, 2 at 2.95 and 2 at 3.14 Å). Te3 has 3 As (2 at 2.78 and 1 at 2.94 Å).", "The strongest bonds, judged by their lengths, form chains, and the shortest contact between those is As–Te at 3.14 Å.", "DFT ends in this structure both from the starting structure and from a learned potential's guess.", "Formation energy: −0.014 eV per atom, from grey As (space group R-3m) and trigonal Te (space group P3_121).", "Magnetism: no moments survive from a start with parallel spins.", "Band gap (vdW-DF-cx): 0.20 eV, indirect, from a point near k = (0.09, 0, 0.26) to the zone-boundary point k = (1, 0, 0). The least direct gap is 0.40 eV, at a point near k = (0.09, 0, 0.27). Spin–orbit coupling, which is left out, may narrow or close this gap. In our tests on 257 tellurides, pooled over methods from PBE and r²SCAN to hybrids and G₀W₀, it took 0.2 eV off the gap in the median, and up to 0.6. Here k is in the reciprocal axes of the conventional cell."]}, "run_times": {"this_calculation": ["VASP, vdW-DF-cx single point, 2 runs (10 atoms, 25 k-points, spin-polarised, light settings): 46 to 57 s each on 16 vCPUs (Intel Xeon).", "The learned potential PET-OMat, finite-difference Hessian to precondition DFT's relaxation, 5 runs (10 atoms): 7 to 9 s each on 4 vCPUs, summing to 38 s.", "VASP, vdW-DF-cx relaxation, 5 runs (10 atoms): from 2.2 min (40 k-points, 3 steps) to 11 min (40 k-points, 10 steps) on 16 vCPUs (AMD EPYC), summing to 24 min.", "VASP, vdW-DF-cx single point with band energies (10 atoms, 96 k-points, bands at 273 k-points): 5.2 min on 16 vCPUs (AMD EPYC).", "Together these used 8.2 vCPU-hours."]}}